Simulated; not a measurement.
{"series": "A free film of tetragonal (P4₂/nmc) HfO2 with (101) faces, 5 layers of cations thick, at its crystal's own lattice, bare", "what_changes": "the cell, in which a larger one allows more reconstructions", "about": "These values are gathered from the members' own records, and the series may have further members that aren't given here. A pair of members is compared in the methods that have both. The methods disagree on it if two put it in opposite orders, each by more than any stated margin, and it's otherwise too close to tell if one is within that margin. Signs are counted likewise. A percentage is null where the mean size is within the margin. Agreement between methods doesn't show that they're right.", "quantities": [{"quantity": "the mean surface energy of its two faces, in J/m²", "methods_and_checks": ["Single points, in VASP unless another code is named, on r²SCAN+rVV10 structures that the learned potential PET-MAD searched, at 0 K with static nuclei. One-shot HSE06 is HSE06's energy and levels on r²SCAN+rVV10's orbitals, without self-consistency. r²SCAN+rVV10's bare surface energies, as means over Wulff shapes, against 17 measured on oxides, nearly all by calorimetry on powders: 28% off on average (our mark is 25%), and 7 are too large in size; the changes between them are 79% off (mark 50%), and 37 of 49 go the right way. This missed our marks. The measurements disagree too: monoclinic ZrO2 has 3.45 J/m² by its heat of solution (Radha et al., 2009), and 1.93 by that of adsorbing water (Drazin and Castro, 2015). r²SCAN+rVV10's shifts of the outer atoms, against 18 from diffraction on TiO2, Al2O3, MgO and ZnO: 64% off on average (our mark is 40%), and 12 are too large in size; 16 of 18 have the right sign. This missed our marks. A search with twice the effort, from another seed, found a lower form, by over 0.02 J/m², in 0 of 40 bare films that keep their phase. The largest gain was 0.00 J/m², or 0% of their mean surface energy. The records give the forms so found, but a film with no such start may have missed as much."], "members": [{"member": "1×1", "note": "A film that we count as having left this phase is 0.09 J/m² lower in r²SCAN+rVV10.", "r²SCAN+rVV10": 1.557, "r²SCAN": 1.316, "PBEsol": 1.242, "LDA": 1.477, "one-shot HSE06": 1.203}, {"member": "1×2", "note": "A film that we count as having left this phase is 0.06 J/m² lower in r²SCAN+rVV10.", "r²SCAN+rVV10": 1.544, "r²SCAN": 1.296, "PBEsol": 1.224, "LDA": 1.462, "one-shot HSE06": 1.171}, {"member": "2×1", "note": "It isn't the lowest form, as in the face's smallest cell a film that we count as having left this phase lies 0.09 J/m² lower in r²SCAN+rVV10.", "r²SCAN+rVV10": 1.556, "r²SCAN": 1.315, "PBEsol": 1.241, "LDA": 1.476, "one-shot HSE06": 1.202}], "agreement": {"margin": 0.02, "all methods": {"on_each_member's_sign": {"agree": 3, "disagree": 0}, "on_each_pair's_order": {"agree": 0, "disagree": 0, "too_close_to_tell": 3}}, "r²SCAN against r²SCAN+rVV10": {"on_each_member's_sign": {"agree": 3, "disagree": 0}, "on_each_pair's_order": {"agree": 0, "disagree": 0, "too_close_to_tell": 3}, "mean_difference": -0.243, "mean_absolute_difference_as_percent_of_the_mean_size": 15.7, "mean_absolute_difference_in_changes_between_members_as_percent_of_their_mean_size": null}, "PBEsol against r²SCAN+rVV10": {"on_each_member's_sign": {"agree": 3, "disagree": 0}, "on_each_pair's_order": {"agree": 0, "disagree": 0, "too_close_to_tell": 3}, "mean_difference": -0.317, "mean_absolute_difference_as_percent_of_the_mean_size": 20.4, "mean_absolute_difference_in_changes_between_members_as_percent_of_their_mean_size": null}, "LDA against r²SCAN+rVV10": {"on_each_member's_sign": {"agree": 3, "disagree": 0}, "on_each_pair's_order": {"agree": 0, "disagree": 0, "too_close_to_tell": 3}, "mean_difference": -0.0807, "mean_absolute_difference_as_percent_of_the_mean_size": 5.2, "mean_absolute_difference_in_changes_between_members_as_percent_of_their_mean_size": null}, "one-shot HSE06 against r²SCAN+rVV10": {"on_each_member's_sign": {"agree": 3, "disagree": 0}, "on_each_pair's_order": {"agree": 0, "disagree": 0, "too_close_to_tell": 3}, "mean_difference": -0.36, "mean_absolute_difference_as_percent_of_the_mean_size": 23.2, "mean_absolute_difference_in_changes_between_members_as_percent_of_their_mean_size": null}}}, {"quantity": "the film's energy over the compound's usual crystal, in meV per cation", "methods_and_checks": ["Single points, in VASP unless another code is named, on r²SCAN+rVV10 structures that the learned potential PET-MAD searched, at 0 K with static nuclei. One-shot HSE06 is HSE06's energy and levels on r²SCAN+rVV10's orbitals, without self-consistency. r²SCAN+rVV10's bare surface energies, as means over Wulff shapes, against 17 measured on oxides, nearly all by calorimetry on powders: 28% off on average (our mark is 25%), and 7 are too large in size; the changes between them are 79% off (mark 50%), and 37 of 49 go the right way. This missed our marks. The measurements disagree too: monoclinic ZrO2 has 3.45 J/m² by its heat of solution (Radha et al., 2009), and 1.93 by that of adsorbing water (Drazin and Castro, 2015). r²SCAN+rVV10's shifts of the outer atoms, against 18 from diffraction on TiO2, Al2O3, MgO and ZnO: 64% off on average (our mark is 40%), and 12 are too large in size; 16 of 18 have the right sign. This missed our marks. A search with twice the effort, from another seed, found a lower form, by over 0.02 J/m², in 0 of 40 bare films that keep their phase. The largest gain was 0.00 J/m², or 0% of their mean surface energy. The records give the forms so found, but a film with no such start may have missed as much."], "members": [{"member": "1×1", "note": "A film that we count as having left this phase is 0.09 J/m² lower in r²SCAN+rVV10.", "r²SCAN+rVV10": 562.2, "r²SCAN": 514.6, "PBEsol": 481.3, "LDA": 526.8, "one-shot HSE06": 491.0}, {"member": "1×2", "note": "A film that we count as having left this phase is 0.06 J/m² lower in r²SCAN+rVV10.", "r²SCAN+rVV10": 558.5, "r²SCAN": 509.0, "PBEsol": 476.3, "LDA": 522.5, "one-shot HSE06": 482.3}, {"member": "2×1", "note": "It isn't the lowest form, as in the face's smallest cell a film that we count as having left this phase lies 0.09 J/m² lower in r²SCAN+rVV10.", "r²SCAN+rVV10": 562.0, "r²SCAN": 514.5, "PBEsol": 481.0, "LDA": 526.3, "one-shot HSE06": 490.8}], "agreement": {"margin": 3.0, "all methods": {"on_each_member's_sign": {"agree": 3, "disagree": 0}, "on_each_pair's_order": {"agree": 2, "disagree": 0, "too_close_to_tell": 1}}, "r²SCAN against r²SCAN+rVV10": {"on_each_member's_sign": {"agree": 3, "disagree": 0}, "on_each_pair's_order": {"agree": 2, "disagree": 0, "too_close_to_tell": 1}, "mean_difference": -48.2, "mean_absolute_difference_as_percent_of_the_mean_size": 8.6, "mean_absolute_difference_in_changes_between_members_as_percent_of_their_mean_size": null}, "PBEsol against r²SCAN+rVV10": {"on_each_member's_sign": {"agree": 3, "disagree": 0}, "on_each_pair's_order": {"agree": 2, "disagree": 0, "too_close_to_tell": 1}, "mean_difference": -81.4, "mean_absolute_difference_as_percent_of_the_mean_size": 14.5, "mean_absolute_difference_in_changes_between_members_as_percent_of_their_mean_size": null}, "LDA against r²SCAN+rVV10": {"on_each_member's_sign": {"agree": 3, "disagree": 0}, "on_each_pair's_order": {"agree": 2, "disagree": 0, "too_close_to_tell": 1}, "mean_difference": -35.7, "mean_absolute_difference_as_percent_of_the_mean_size": 6.4, "mean_absolute_difference_in_changes_between_members_as_percent_of_their_mean_size": null}, "one-shot HSE06 against r²SCAN+rVV10": {"on_each_member's_sign": {"agree": 3, "disagree": 0}, "on_each_pair's_order": {"agree": 2, "disagree": 0, "too_close_to_tell": 1}, "mean_difference": -72.9, "mean_absolute_difference_as_percent_of_the_mean_size": 13.0, "mean_absolute_difference_in_changes_between_members_as_percent_of_their_mean_size": null}}}, {"quantity": "the film's gap, in eV", "methods_and_checks": ["Single points, in VASP unless another code is named, on r²SCAN+rVV10 structures that the learned potential PET-MAD searched, at 0 K with static nuclei. One-shot HSE06 is HSE06's energy and levels on r²SCAN+rVV10's orbitals, without self-consistency. The crystals' ionisation energies in HSE06, one-shot or self-consistent, against 9 from photoemission on oxides and GaN: 7% off on average (our mark is 10%), and 3 are too large in size; the changes between them are 71% off (mark 50%), and 24 of 27 go the right way. This missed our marks. A search with twice the effort, from another seed, found a lower form, by over 0.02 J/m², in 0 of 40 bare films that keep their phase. The largest gain was 0.00 J/m², or 0% of their mean surface energy. The records give the forms so found, but a film with no such start may have missed as much. One-shot gaps are wider than self-consistent ones by 10% in TiO2, 32% in CeO2, and within 5% of them in our other compounds that had both."], "members": [{"member": "1×1", "note": "A film that we count as having left this phase is 0.09 J/m² lower in r²SCAN+rVV10.", "r²SCAN+rVV10": 4.77, "one-shot HSE06": 6.0}, {"member": "1×2", "note": "A film that we count as having left this phase is 0.06 J/m² lower in r²SCAN+rVV10.", "r²SCAN+rVV10": 4.95, "one-shot HSE06": 6.16}, {"member": "2×1", "note": "It isn't the lowest form, as in the face's smallest cell a film that we count as having left this phase lies 0.09 J/m² lower in r²SCAN+rVV10.", "r²SCAN+rVV10": 4.77, "one-shot HSE06": 6.0}], "agreement": {"margin": 0.05, "one-shot HSE06 against r²SCAN+rVV10": {"on_each_member's_sign": {"agree": 3, "disagree": 0}, "on_each_pair's_order": {"agree": 2, "disagree": 0, "too_close_to_tell": 1}, "mean_difference": 1.22, "mean_absolute_difference_as_percent_of_the_mean_size": 25.3, "mean_absolute_difference_in_changes_between_members_as_percent_of_their_mean_size": 11.1}}}, {"quantity": "the crystal's ionisation energy through the film's faces, as their mean, in eV", "methods_and_checks": ["Single points, in VASP unless another code is named, on r²SCAN+rVV10 structures that the learned potential PET-MAD searched, at 0 K with static nuclei. One-shot HSE06 is HSE06's energy and levels on r²SCAN+rVV10's orbitals, without self-consistency. The crystals' ionisation energies in HSE06, one-shot or self-consistent, against 9 from photoemission on oxides and GaN: 7% off on average (our mark is 10%), and 3 are too large in size; the changes between them are 71% off (mark 50%), and 24 of 27 go the right way. This missed our marks. A search with twice the effort, from another seed, found a lower form, by over 0.02 J/m², in 0 of 40 bare films that keep their phase. The largest gain was 0.00 J/m², or 0% of their mean surface energy. The records give the forms so found, but a film with no such start may have missed as much. One-shot gaps are wider than self-consistent ones by 10% in TiO2, 32% in CeO2, and within 5% of them in our other compounds that had both."], "members": [{"member": "1×1", "note": "A film that we count as having left this phase is 0.09 J/m² lower in r²SCAN+rVV10.", "r²SCAN+rVV10": 7.68, "one-shot HSE06": 8.38}, {"member": "1×2", "note": "A film that we count as having left this phase is 0.06 J/m² lower in r²SCAN+rVV10.", "r²SCAN+rVV10": 7.61, "one-shot HSE06": 8.32}, {"member": "2×1", "note": "It isn't the lowest form, as in the face's smallest cell a film that we count as having left this phase lies 0.09 J/m² lower in r²SCAN+rVV10.", "r²SCAN+rVV10": 7.67, "one-shot HSE06": 8.38}], "agreement": {"margin": 0.05, "one-shot HSE06 against r²SCAN+rVV10": {"on_each_member's_sign": {"agree": 3, "disagree": 0}, "on_each_pair's_order": {"agree": 2, "disagree": 0, "too_close_to_tell": 1}, "mean_difference": 0.707, "mean_absolute_difference_as_percent_of_the_mean_size": 9.2, "mean_absolute_difference_in_changes_between_members_as_percent_of_their_mean_size": null}}}, {"quantity": "the mean surface stress, in N/m", "methods_and_checks": ["Single points, in VASP unless another code is named, on r²SCAN+rVV10 structures that the learned potential PET-MAD searched, at 0 K with static nuclei. One-shot HSE06 is HSE06's energy and levels on r²SCAN+rVV10's orbitals, without self-consistency. It hasn't been checked against measurements. A search with twice the effort, from another seed, found a lower form, by over 0.02 J/m², in 0 of 40 bare films that keep their phase. The largest gain was 0.00 J/m², or 0% of their mean surface energy. The records give the forms so found, but a film with no such start may have missed as much."], "members": [{"member": "1×1", "note": "A film that we count as having left this phase is 0.09 J/m² lower in r²SCAN+rVV10.", "r²SCAN+rVV10": 5.72}, {"member": "1×2", "note": "A film that we count as having left this phase is 0.06 J/m² lower in r²SCAN+rVV10.", "r²SCAN+rVV10": 4.15}, {"member": "2×1", "note": "It isn't the lowest form, as in the face's smallest cell a film that we count as having left this phase lies 0.09 J/m² lower in r²SCAN+rVV10.", "r²SCAN+rVV10": 5.7}]}]}